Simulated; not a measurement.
{"formula": "Y2SiBr2", "space_group": "P-3m1", "property": "band gap", "method": {"name": "HSE06, without phonons or spin–orbit coupling, but for the values that name the coupling", "program": "dft", "known_error": "In our tests on 27 semiconductors to which it gave under 1 eV, HSE06 missed the measured gap by 0.2 eV on average."}, "values": {"band_gap_eV": 0.35, "gap_type": "indirect", "valence_top_at": "Γ", "conduction_bottom_at": "M", "least_direct_gap_eV": 0.83, "least_direct_gap_at": "M", "band_gap_with_spin_orbit_eV": 0.33}, "structure": {"cell": {"a": 4.103, "c": 9.821}, "sites": [["Y", "2d", "1/3", "2/3", 0.162], ["Si", "1a", 0, 0, 0], ["Br", "2d", "1/3", "2/3", 0.6593]], "relaxed_in": "r²SCAN+rVV10", "starting_structure": "a calculated one from the Alexandria database"}, "ground_state": {"method": "r²SCAN+rVV10", "program": "dft", "energy_above_hull_meV_per_atom": 0, "band_gap_eV": 0.15, "magnetic_order": "none"}, "notes_on_the_results": {"notes": ["The gap with spin–orbit coupling is HSE06's, less the 0.02 eV that the coupling takes from the gap in r²SCAN on this structure."]}, "run_times": {"this_property": ["HSE06 single point with band energies, 2 runs (5 atoms, 144 k-points): 11 s (bands at 6 k-points) and 17 s (bands at 2 k-points) on 16 vCPUs.", "r²SCAN single point, 2 runs (5 atoms): 6 s (72 k-points) and 6 s (243 k-points) on 4 vCPUs (Intel Xeon).", "r²SCAN single point with band energies, 2 runs (5 atoms, 243 k-points): 5 s (bands at 111 k-points) and 6 s (bands at 26 k-points) on 4 vCPUs.", "r²SCAN+SOC single point with band energies (5 atoms, 144 k-points, with a search for the band edges over many further k-points): 4 s on 16 vCPUs (AMD EPYC).", "Together these used 10 vCPU-minutes.", "Of these, the runs added for a study of the band edges with spin–orbit coupling (methods run: r²SCAN, r²SCAN+SOC) used 2.6 vCPU-minutes.", "A calculation may also rest on runs that weren't added for it."]}}